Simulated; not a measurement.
{"formula": "CdMoTeO6", "space_group": "P-42_1m", "property": "relaxed structure and ground state", "method": {"name": "BEEF-vdW", "program": "VASP 6.6.1", "in_general": "The crystal is relaxed with density functional theory in VASP, a plane-wave PAW code, using BEEF-vdW, a nonlocal van der Waals functional that was trained on molecules, solids and surfaces, with spin. DFT starts from a learned potential's guess (PET-MAD or PET-OMat) where that lies near the starting structure, and from the starting structure too where the guess goes far. A few collinear magnetic orders are tried wherever a moment survives, and the relaxation keeps the starting symmetry unless such an order lowers it. All this is at 0 K, for perfectly ordered crystals, without zero-point energy, spin–orbit coupling or a Hubbard U. VASP gives the energies, forces and stresses, and our own optimiser moves the atoms and the cell, with the stress corrected for the finite cutoff."}, "values": {"volume_Å3_per_atom": 15.4, "density_g_per_cm3": 5.17, "formation_energy_eV_per_atom": -1.531, "band_gap_eV": 3.28, "least_direct_gap_eV": 3.38, "magnetic_order": "none"}, "structure": {"cell": {"a": 5.368, "c": 9.623}, "sites": [["Cd", "2a", 0, 0, 0], ["Mo", "2c", 0, 0.5, 0.3082], ["Te", "2c", 0, 0.5, 0.7524], ["O", "4e", 0.1809, 0.6809, 0.4158], ["O", "4e", 0.2845, 0.7845, 0.7889], ["O", "4e", 0.3104, 0.8104, 0.1176]], "relaxed_in": "BEEF-vdW", "starting_structure": "a measured one from the Crystallography Open Database", "before_relaxation": {"space_group": "P-42_1m", "cell": {"a": 5.286, "c": 9.066}, "sites": [["Cd", "2a", 0, 0, 0], ["Mo", "2c", 0, 0.5, 0.314], ["Te", "2c", 0, 0.5, 0.7424], ["O", "4e", 0.1803, 0.6803, 0.4299], ["O", "4e", 0.2821, 0.7821, 0.7872], ["O", "4e", 0.309, 0.809, 0.1231]]}}, "measured": ["Measured at an unlisted temperature: a = 5.286 Å and c = 9.066 Å (Zhao et al., Journal of Materials Chemistry C, 2013; COD 7233205). The relaxed volume is 9.5% larger. In the measured cell, the relaxed fractional coordinates put every atom within 0.13 Å of its measured place."], "notes_on_the_results": {"notes": ["Relaxed CdMoTeO₆: space group P-42_1m, 18 atoms in the primitive cell, 15.40 Å³ per atom, 5.17 g/cm³", "Neighbours: Cd has 8 O (4 at 2.26 and 4 at 2.79 Å). Mo has 4 O (2 at 1.72 and 2 at 1.88 Å) [MoO₄ tetrahedron, angles 106 to 121°]. Te has 4 O (2 at 1.91 and 2 at 2.19 Å, the nearest two 98° apart). O1 has 1 Mo at 1.72 Å. O2 has 1 Mo at 1.88 Å, 1 Te at 2.19 Å (Mo–O–Te 141°) and 2 Cd at 2.79 Å. O3 has 1 Te at 1.91 Å and 2 Cd at 2.26 Å. The shortest Cd–Cd distance is 3.80 Å and Cd–Mo 4.00 Å.", "The strongest bonds, judged by their lengths, form layers, and the shortest contact between those is O–O at 3.22 Å.", "Formation energy: −1.531 eV per atom, from hcp Cd (space group P6_3/mmc), bcc Mo (space group Im-3m), trigonal Te (space group P3_121) and O₂ molecules.", "Magnetism: no moments survive from a start with parallel spins.", "Band gap (BEEF-vdW): 3.28 eV, indirect, from Γ to a point near k = (0.46, 0, 0.48). The least direct gap is 3.38 eV, at a point near k = (0.45, 0.06, 0.5). Here k is in the reciprocal axes of the conventional cell."]}, "run_times": {"this_calculation": ["VASP, BEEF-vdW single point (18 atoms, 16 k-points, spin-polarised, light settings): 71 s on 32 vCPUs (AMD EPYC).", "The learned potential PET-OMat, finite-difference Hessian to precondition DFT's relaxation, 2 runs (18 atoms): 11 to 12 s each on 4 vCPUs (AMD EPYC).", "VASP, BEEF-vdW relaxation, 2 runs (18 atoms): 3.1 min (64 k-points, 3 steps) and 3.1 min (16 k-points, 6 steps) on 32 vCPUs (AMD EPYC).", "VASP, BEEF-vdW single point with band energies (18 atoms, 36 k-points, bands at 99 k-points): 3.0 min on 32 vCPUs (AMD EPYC).", "Together these used 5.6 vCPU-hours."]}}